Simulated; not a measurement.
{"formula": "Ag2In2SiSe6", "space_group": "Cc", "property": "Seebeck coefficient against doping and temperature", "of": {"carriers": "electrons"}, "method": {"name": "Boltzmann equation at a constant relaxation time, on HSE06's bands with spin–orbit coupling, as our own script fitted them to its levels and r²SCAN's", "program": "The DFT code and BoltzTraP2 26.3.1", "known_error": "In our tests on 16 doped crystals with gaps under 1 eV in r²SCAN, it missed 66 measured coefficients by 20 μV/K in the median, and nine in ten by under 70. Our checks add no k-points between the lines that a note describes, so a value can occasionally be off by several times what they show, above all where many bands cross near an edge, as in a supercell."}, "notes": ["Each mass is that of one parabolic band with as many electrons and the same conductivity or Seebeck coefficient.", "The values without an axis are for grains of all orientations side by side. In so low a symmetry the axes are the conductivity's principal ones, which are found anew at each doping and temperature.", "While one sign of carrier conducts, the coefficient depends on how the relaxation time changes with energy, and not on its length. The second set of values has scattering in proportion to the density of states, which in doped crystals missed measurements by more, nearly always falling short, and sometimes had the wrong sign.", "The highest power factor is sought among the dopings of 10¹⁷ to 10²¹ per cm³ that give the coefficient the carriers' own sign, and leave the Fermi level within 0.5 eV of the gap.", "Doping only moves the Fermi level in the static crystal's bands, which is crude at 10²¹ per cm³. Phonon drag and polarons are left out, and whether the crystal can be so doped or so heated isn't calculated.", "The remaining notes are on the crystal's structure and ground state.", "r²SCAN+rVV10 puts Cu's and Ag's filled d levels too high, so such a compound's gap is typically 0.6 to 1.1 eV too narrow, and can close."], "caution": "Some of these results are doubtful; see the notes after them.", "structure": {"cell": {"a": 12.702, "b": 7.45, "c": 12.642, "beta": 109.45}, "sites": [["Ag", "4a", 0, 0.0918, 0], ["Ag", "4a", 0.2013, 0.2931, 0.6633], ["In", "4a", 0.0198, 0.4047, 0.3087], ["In", "4a", 0.3376, 0.0598, 0.0079], ["Si", "4a", 0.2723, 0.2356, 0.25], ["Se", "4a", 0.0107, 0.2617, 0.494], ["Se", "4a", 0.1962, 0.0058, 0.8043], ["Se", "4a", 0.1976, 0.2674, 0.0619], ["Se", "4a", 0.2285, 0.4796, 0.335], ["Se", "4a", 0.392, 0.2391, 0.6214], ["Se", "4a", 0.4598, 0.2466, 0.2946]], "relaxed_in": "r²SCAN+rVV10", "starting_structure": "a calculated one from the Materials Project"}, "values": {"net_doping_per_cm3": [1e+18, 1e+19, 1e+20, 1e+21], "seebeck_coefficient_microvolt_per_K": {"300 K": [-271, -106, -29, null], "600 K": [-363, -178, -57, null], "900 K": [-420, -229, -85, null]}, "seebeck_coefficient_with_scattering_by_density_of_states_microvolt_per_K": {"300 K": [-224, -68, -8, null], "600 K": [-308, -127, -19, null], "900 K": [-359, -170, -33, null]}, "seebeck_coefficient_by_axis_microvolt_per_K": {"best conducting": {"300 K": [-271, -106, -29, null], "600 K": [-362, -178, -57, null], "900 K": [-419, -229, -84, null]}, "second": {"300 K": [-272, -106, -29, null], "600 K": [-364, -179, -58, null], "900 K": [-421, -230, -86, null]}, "third": {"300 K": [-271, -105, -28, null], "600 K": [-362, -178, -56, null], "900 K": [-418, -228, -83, null]}}, "conductivity_over_relaxation_time_1e18_per_ohm_m_s": {"300 K": [0.15, 1.4, 11, null], "600 K": [0.14, 1.3, 10, null], "900 K": [0.13, 1.3, 9.9, null]}, "conductivity_over_relaxation_time_by_axis_1e18_per_ohm_m_s": {"best conducting": {"300 K": [0.17, 1.6, 11, null], "600 K": [0.15, 1.5, 11, null], "900 K": [0.14, 1.4, 11, null]}, "second": {"300 K": [0.15, 1.4, 11, null], "600 K": [0.14, 1.3, 10, null], "900 K": [0.13, 1.3, 10, null]}, "third": {"300 K": [0.14, 1.3, 9.5, null], "600 K": [0.13, 1.2, 9.3, null], "900 K": [0.12, 1.1, 8.9, null]}}, "undoped_seebeck_coefficient_microvolt_per_K": {"900 K": -641}, "undoped_seebeck_coefficient_with_scattering_by_density_of_states_microvolt_per_K": {"900 K": -781}, "undoped_seebeck_coefficient_by_axis_microvolt_per_K": {"best conducting": {"900 K": -667}, "second": {"900 K": -677}, "third": {"900 K": -574}}, "undoped_conductivity_over_relaxation_time_1e18_per_ohm_m_s": {"900 K": 0.00097}, "undoped_conductivity_over_relaxation_time_by_axis_1e18_per_ohm_m_s": {"best conducting": {"900 K": 0.001}, "second": {"900 K": 0.00096}, "third": {"900 K": 0.00092}}, "undoped_carriers_of_each_sign_per_cm3": {"900 K": 6700000000000000.0}, "fermi_level_above_the_conduction_band_bottom_eV": {"300 K": [-0.01, 0.09, 0.36, null], "600 K": [-0.09, 0.06, 0.35, null], "900 K": [-0.18, 0.01, 0.34, null]}, "conductivity_mass_in_electron_masses": {"300 K": [0.18, 0.2, 0.27, null], "600 K": [0.2, 0.21, 0.27, null], "900 K": [0.22, 0.23, 0.28, null]}, "seebeck_mass_in_electron_masses": {"300 K": [0.17, 0.18, 0.21, null], "600 K": [0.18, 0.18, 0.21, null], "900 K": [0.19, 0.19, 0.21, null]}, "highest_power_factor_over_relaxation_time_1e10_W_per_m_K2_s": {"300 K": 1.7, "600 K": 4.5, "900 K": 8.0}, "doping_at_that_power_factor_per_cm3": {"300 K": 7e+18, "600 K": 2e+19, "900 K": 4e+19}, "seebeck_coefficient_at_that_power_factor_microvolt_per_K": {"300 K": -131, "600 K": -137, "900 K": -137}, "gap_of_these_bands_eV": 1.41}, "ground_state": {"method": "r²SCAN+rVV10", "program": "dft", "energy_above_hull_meV_per_atom": 0, "magnetic_order": "none"}, "notes_on_the_results": {"notes": ["The bands are r²SCAN's, corrected by a fit to HSE06's own levels at 34 k-points. Near the edges the fit misses a point that is left out of it by about 2 meV, on average.", "The bands have a gap of 1.41 eV, against a gap of 0.88 eV in r²SCAN with spin–orbit coupling.", "Within 0.3 eV of their bottom, the conduction bands have minima at Γ (one valley).", "The sums count the calculated bands' states within 1.2 eV of the band edges, with BoltzTraP2's limit on the Fermi function's argument (fd._FD_XMAX) set to 60. For the second set, our script finds the mean squared velocity at each energy in bins of 0.005 meV, on up to eight randomly shifted k-meshes.", "BoltzTraP2 interpolated the bands from 378 k-points that symmetry leaves distinct, and misses further points near the edges by about 2 meV. The crystal's lattice planes lie up to 11.9 Å apart, so each k-point near a band edge was put on a line of 12 across the zone, at right angles to those planes. As a check, the sums were repeated with lines of half as many, and with a Fourier series that is smoother from one line to the next, each time with other random shifts. That changes the given tables of Seebeck coefficients and conductivities by 3% or less, with a coefficient's size taken as at least 86 μV/K and at most 500.", "The undoped values hang on the gap, and the coefficient above all on the assumption that electrons and holes have the same relaxation time. At 900 K they hold only for a perfect crystal, since a real one's defects can outnumber so few carriers. At 300 and 600 K so few carriers cross the gap that they aren't given.", "A null Seebeck coefficient at one doping is where the Fermi level would lie over 0.5 eV beyond the gap, which wasn't calculated."]}, "run_times": {"this_property": ["r²SCAN single point (22 atoms, 18 k-points): 30 s on 4 vCPUs (AMD EPYC).", "r²SCAN single point (22 atoms, 75 k-points): 29 s on 16 vCPUs (AMD EPYC).", "r²SCAN single point with band energies, 2 runs (22 atoms, 48 k-points): 23 s (bands at 5 k-points) and 72 s (bands at 87 k-points) on 16 vCPUs (AMD EPYC).", "r²SCAN+SOC single point with band energies, 6 runs (22 atoms, 32 k-points): from 72 s (bands at 32 k-points) to 3.8 min (bands at 33 k-points) on 16 vCPUs, summing to 12 min.", "Gaussian-process model of a hybrid's correction to the bands, 3 runs: 1 s each on 4 vCPUs (AMD EPYC), summing to 3 s.", "HSE06+SOC single point with band energies, 5 runs (22 atoms, 9 k-points, bands at 6 k-points, light settings): 4.3 to 9.6 min each on 32 vCPUs (Intel Xeon), summing to 32 min.", "r²SCAN+SOC single point with band energies, 6 runs (22 atoms, 32 k-points): from 2.2 min to 8.2 min (both of those: bands at 45 k-points) on 16 vCPUs (Intel Xeon), summing to 23 min.", "BoltzTraP2, band interpolation and Boltzmann transport, 3 runs (22 atoms, 26 bands): from 12 s to 17 s (both of those: 378 irreducible k-points) on 4 vCPUs (AMD EPYC), summing to 42 s.", "BoltzTraP2, band interpolation and search for valleys (22 atoms, 26 bands, 115 irreducible k-points): 2 s on 4 vCPUs (AMD EPYC).", "Together these used 27 vCPU-hours."]}}